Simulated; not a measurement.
{"formula": "KNa2YSi6O15", "space_group": "Imma", "property": "point defect", "of": {"defect": "Dy on Na's site"}, "method": {"name": "HSE06 supercell at one k-point, with the atoms held where r²SCAN left them after a search in PBEsol, and corrected for its size, with the 4f electrons of Dy held in the core, as many as Dy³⁺ has", "program": "VASP 6.6.1, with our DFT code for the band gap and the permittivities, and pydefect 0.10.1 for the correction", "known_error": "This sort of defect wasn't checked systematically, but donors' levels deeper than 0.1 eV were 0.3 eV from measured ones on average, and anion vacancies' 0.5 eV; any level at which the 4f shell of Dy gains or loses an electron is missing, and so is any charge that needs one."}, "notes": ["Charges from +2 to 0 were calculated, in a supercell of 100 atoms whose images lie 10.1 Å apart. There, at one mean-value k-point, away from Γ, VASP relaxed eleven defect structures with PBEsol, and then, with r²SCAN, the best at each charge that the defect held. A relaxation stops, often at its first step in the second functional, once it is predicted to gain under 4 meV more in the first or 8 meV in the second, and that gain is counted. One that runs out of steps may have up to 50 meV left. The size correction (after Kumagai and Oba) uses a static permittivity of 5.8 to 7.6 by axis.", "Only the nearest neighbours are listed, so longer bonds may be left out.", "The remaining notes are on the crystal's structure and ground state.", "The gap in r²SCAN is typically 20 to 30% too narrow, by our tests."], "caution": "Some of these results are doubtful; see the notes after them.", "structure": {"cell": {"a": 8.567, "b": 14.973, "c": 10.611}, "sites": [["K", "4e", 0, 0.25, 0.1803], ["Na", "8g", 0.25, 0.508, 0.25], ["Y", "4a", 0, 0, 0], ["Si", "8h", 0, 0.15, 0.7154], ["Si", "16j", 0.1722, 0.1456, 0.4686], ["O", "4e", 0, 0.25, 0.7749], ["O", "8h", 0, 0.0724, 0.8163], ["O", "8h", 0, 0.1202, 0.408], ["O", "8i", 0.2043, 0.25, 0.429], ["O", "16j", 0.1526, 0.1391, 0.6218], ["O", "16j", 0.1906, 0.0862, 0.0847]], "relaxed_in": "r²SCAN", "starting_structure": "a calculated one from the Materials Project"}, "values": {"host_band_gap_eV": 6.71, "stable_charges": [2, 0], "further_charges_may_be_stable": true, "transition_levels": [{"charges": "+2/0", "above_valence_band_eV": 5.7, "below_conduction_band_eV": 1.01}]}, "ground_state": {"method": "r²SCAN", "program": "our DFT code", "energy_above_hull_meV_per_atom": 0, "magnetic_order": "none"}, "notes_on_the_results": {"notes": ["VASP then ran HSE06 on three of the defect's structures and on the perfect cell, with the atoms held. Those are the states that were stable in r²SCAN or might become so, and the hybrid hasn't tested any other charge. The valence-band top is the perfect cell's highest level, moved by r²SCAN's step from its k-point to the true top, and the gap of 6.7 eV is HSE06's by our DFT code.", "As the Fermi level rises through the gap, the defect's charge goes from +2 to 0. (+2/0) lies 5.70 eV above the valence-band top and 1.01 eV below the conduction-band bottom. It takes more than one electron at once, but there the charge +1 lies 0.06 eV higher, so near that a negative U isn't shown. No negative state was found to be stable in the gap.", "Counting from the valence-band top, the study from r²SCAN's energies, in the same gap, has (+2/0) at 5.67 eV.", "At a charge of +2, it has 6 O at 2.19 to 2.41 Å, where Na had 6 O at 2.31 to 2.53 Å. At a charge of 0, it has 6 O at 2.20 to 2.71 Å, where Na had 6 O at 2.31 to 2.53 Å, and 2 O atoms have moved 0.7 to 0.8 Å away from the defect's site.", "The 4f electrons of Dy are held in the core, so any band edge, level or trapping that they would bring is left out. No run was made at a negative charge, since the search stops where PBEsol shows no level of the defect's own for more electrons, so such a state isn't ruled out.", "HSE06 often makes so wide a gap too narrow, by a few tenths of an eV or, in the widest, by over 2 eV, so levels may lie further from one edge or both than is given, and one just inside the true gap may be missed."]}, "run_times": {"this_property": ["Our DFT code, r²SCAN single point (50 atoms, 16 k-points): 23 s on 4 vCPUs (AMD EPYC).", "Our DFT code, HSE06 single point with band energies (50 atoms, 16 k-points, bands at 2 k-points): 3.1 min on 32 vCPUs (AMD EPYC).", "Our DFT code, r²SCAN single point with band energies (50 atoms, 36 k-points, bands at 4 k-points): 26 s on 16 vCPUs (AMD EPYC).", "Our DFT code, r²SCAN DFPT Γ-point phonons, permittivity and Born charges with their ground state (50 atoms, 16 k-points, further k-points of its own for the field's response): 2.2 min on 16 vCPUs (AMD EPYC).", "pydefect, finite-size charge corrections, 10 runs: 2 to 4 s each on 4 vCPUs (AMD EPYC), summing to 29 s.", "Its runs, timed or not, include those on the perfect crystal, and the semilocal search for the defect's structures."]}}